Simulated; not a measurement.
{"formula": "NaTbSi2O6", "space_group": "P-1", "property": "elastic stiffness", "method": {"name": "r²SCAN, from the stresses under strains of about 1% with the atoms relaxed, at 0 K", "program": "our DFT code", "known_error": "In our tests of r²SCAN on semiconductors and insulators without moments, the bulk modulus was typically 6% from the measured one (167 crystals), and the shear modulus 4%, mostly too high (57)."}, "notes": ["The constants are the independent ones, in Voigt's notation, with x along a and y in the plane of a and b.", "The first three moduli are a polycrystal's, as Hill's means of Reuss's and Voigt's bounds, and they give the sound speeds and the Debye temperature. The hydrostatic bulk modulus is a single crystal's, in the limit of zero pressure. The minimum conductivity is Cahill's estimate of what vibrations alone would carry in the same solid fully disordered, at high temperature, and isn't the crystal's.", "An elastically stable crystal can still have unstable vibrations.", "With 4f held in the core, any softening from those electrons' order or their response to a strain is left out. In our tests on 19 such crystals of trivalent lanthanides, eight of them elements, the bulk modulus was typically 4% from the measured one.", "The remaining notes are on the crystal's structure and ground state.", "Tb is calculated as trivalent, with its 4f electrons held in the core, so their moment and levels are left out. Its PAW file is pslibrary's, regenerated with an added f projector that was set by agreement with VASP.", "Tb's filled 4f level can really lie above the anions' bands, and narrow the gap greatly.", "The gap in r²SCAN is usually too narrow, unless a real 4f level lies inside it."], "values": {"bulk_modulus_GPa": 76.6, "shear_modulus_GPa": 45.8, "young_modulus_GPa": 115, "poisson_ratio": 0.25, "elastically_stable": true, "elastic_constants_GPa": {"C11": 126, "C12": 39.5, "C13": 56.6, "C22": 161, "C23": 30.5, "C33": 153, "C44": 40.5, "C55": 63.0, "C66": 37.9, "C14": -9.3, "C15": -5.6, "C16": 10.1, "C24": 6.2, "C25": -8.8, "C26": -5.7, "C34": -7.9, "C35": 11.0, "C36": 8.3, "C45": 13.4, "C46": -7.6, "C56": -7.7}, "density_g_per_cm3": 3.93, "hydrostatic_bulk_modulus_GPa": 76.1, "bulk_modulus_bounds_GPa": [76.1, 77.0], "shear_modulus_bounds_GPa": [42.4, 49.2], "universal_anisotropy_index": 0.81, "bulk_over_shear_modulus": 1.67, "young_moduli_along_x_y_z_GPa": [96.7, 141, 121], "linear_compressibilities_along_x_y_z_per_TPa": [5.05, 4.12, 3.98], "longitudinal_sound_speed_km_per_s": 5.92, "transverse_sound_speed_km_per_s": 3.42, "mean_sound_speed_km_per_s": 3.79, "debye_temperature_K": 467, "minimum_lattice_thermal_conductivity_W_per_m_K": 1.2}, "structure": {"cell": {"a": 5.488, "b": 9.358, "c": 9.696, "alpha": 117.31, "beta": 97.05, "gamma": 100.05}, "sites": [["Na", "1a", 0, 0, 0], ["Na", "2i", 0.1677, 0.6036, 0.9372], ["Tb", "1g", 0, 0.5, 0.5], ["Tb", "2i", 0.3204, 0.7773, 0.3652], ["Si", "2i", 0.1062, 0.1177, 0.3657], ["Si", "2i", 0.227, 0.24, 0.8755], ["Si", "2i", 0.3946, 0.3614, 0.2507], ["O", "2i", 0.0188, 0.3233, 0.8347], ["O", "2i", 0.0329, 0.7565, 0.5158], ["O", "2i", 0.1053, 0.0365, 0.7883], ["O", "2i", 0.2456, 0.2887, 0.0643], ["O", "2i", 0.2609, 0.2115, 0.2829], ["O", "2i", 0.2988, 0.0504, 0.4465], ["O", "2i", 0.3063, 0.6134, 0.7272], ["O", "2i", 0.3037, 0.5258, 0.3601], ["O", "2i", 0.4978, 0.284, 0.8412]], "relaxed_in": "r²SCAN", "starting_structure": "a calculated one from the Materials Project"}, "ground_state": {"method": "r²SCAN", "program": "our DFT code", "energy_above_hull_meV_per_atom": 1, "magnetic_order_without_4f_moments": "none"}, "run_times": {"this_property": ["Our DFT code, r²SCAN relaxation in a fixed cell for the elastic constants, 13 runs (30 atoms, 54 k-points): from 19 s (2 steps) to 42 s (6 steps) on 16 vCPUs (AMD EPYC), summing to 7.0 min."]}}